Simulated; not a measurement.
{"material": "GaN with Sr on 25% of the cation sites and Zr on 25% of the cation sites, stress-free", "series": ["GaN with 12 X on cation sites and 12 Zr on cation sites, in a cell of 48 formula units, stress-free: the element X changes", "GaN with 12 Sr on cation sites and 12 X on cation sites, in a cell of 48 formula units, stress-free: the element X changes", "GaN with n Sr on cation sites and n Zr on cation sites, in a cell of 48 formula units, stress-free: the number n changes"], "method": "Plane-wave PAW DFT in our DFT code, with static nuclei, in a neutral periodic cell of 48 formula units, Ga24Sr12Zr12N48. Structures were searched with the learned potential PET-MAD, which also proposed the steps, and relaxed on r²SCAN+rVV10's forces at the k-point (¼, ¼, ¼). Values in r²SCAN, PBEsol and LDA are each relaxed again in that functional, on its own lattice, and HSE06's are single points on the r²SCAN+rVV10 structures. Energies, gaps and charges are taken on four k-points that include Γ, after a search for lower electronic states, which also tries spin in the main method, and in the others if the gap is narrow. A gap is between the last filled and the first empty level there, a defect's included. The smooth cutoff is centred at 570 eV, or 510 eV in HSE06. The cell's size and c/a are free, and it keeps its hexagonal shape. The cations are in one fixed quasi-random arrangement. VASP 6.6.1 repeated the r²SCAN+rVV10 points at (¼, ¼, ¼) and 600 eV. Coordinations are Hoppe's effective ones, with their weighted bond lengths. The dopants' and vacancies' sites aren't searched again in the reversed state, so it can differ in energy. Uniform reversal is a climbing elastic band on which the columns of atoms along c are held in step. The atoms are otherwise free. A barrier is its top over the starting state. That top wasn't tested for a second unstable direction, so a lower way may lie beside it. The polarisation is half the charge that a reversal moves along c, by Berry phases. Those phases, and the images' and the reversed state's energies, are at (¼, ¼, ¼). The steepest slope is the field along c at which the band's own path would run downhill throughout. Nothing is relaxed in a field, so it only estimates the intrinsic coercive field. Real films switch by nuclei and moving walls, at lower fields. The free path holds no atoms, and its barrier depends on the cell's size. It was searched with PET-MAD, on which its way between the saddles rests. The other methods have only the saddle that is highest in the main one.", "known_errors": ["The checks against measurements give mean differences, for r²SCAN+rVV10 unless another method is named. Our marks were set beforehand. A value's is in brackets, and changes between compositions or stresses have to be within 50% of their size, with 80% going the right way.", "The polarisation, against the remanent one of AlScN, AlBN, AlYN, AlGdN, GaScN and ZnMgO films: 7% off on 15 values (mark 10%); the changes are 37% off; 6 of 6 go the right way. This met our marks.", "The steepest slope of a uniform reversal's energy against its polarisation, in stress-free cells, against alloy films' coercive fields: 4.0 times as large on 9 values (mark 50%). This missed our marks. In clamped AlScN it's 6 times. Films switch by nuclei and moving walls.", "That slope's relative changes, against those of coercive fields: the changes are 39% off; 12 of 14 go the right way. This met our marks.", "Barriers have no measured values. Other dopants weren't checked, nor the effects of vacancies.", "VASP's r²SCAN+rVV10 differs by 1% on 6 barriers (of 228 meV per formula unit on average).", "In undoped crystals, on 24 barriers (of 409 meV per formula unit on average), the differences from the RPA are 3% for r²SCAN+rVV10, 4% for r²SCAN, 8% for PBEsol, 4% for LDA and 2% for HSE06.", "The free path is searched twice, the second time harder, and the lower sound one is kept. ", "Our DFT code warns that the Berry phases' mesh is coarse, but 2×2×4 k-points changed 7 polarisations by 0.2% at most.", "Another quasi-random arrangement of the dopants changed 12 uniform barriers by 4% on average, and 19 meV per formula unit at most."], "doubts": ["Some of these results are doubtful; see the notes after them."], "starting_state": {"r²SCAN+rVV10": {"a_A": 3.504, "c_A": 5.367, "c_over_a": 1.532, "mean_u": 0.3946, "least_and_most_buckling_of_a_column_A": [0.09, 0.87], "volume_per_cation_site_A3": 28.54, "by_element": {"Ga": {"coordination": 3.8, "bond_A": 1.968, "bader_charge_e": 1.6}, "Sr": {"coordination": 4.2, "bond_A": 2.501, "bader_charge_e": 1.45}, "Zr": {"coordination": 3.8, "bond_A": 2.08, "bader_charge_e": 2.24}, "N": {"coordination": 3.1, "bond_A": 2.011, "bader_charge_e": -1.72}}}, "gap_eV": {"r²SCAN+rVV10": 1.56, "HSE06": 2.28}}, "uniform_reversal": {"by the layered hexagonal structure": {"motion": "Each buckled layer flattens, and buckles the other way.", "barrier_meV_per_formula_unit": {"r²SCAN+rVV10": 196.6, "PBEsol": 173.5, "LDA": 176.5, "HSE06": 196.2, "r²SCAN+rVV10 in VASP": 195.2}, "polarisation_uC_per_cm2": {"r²SCAN+rVV10": 97.1, "PBEsol": 97.9, "LDA": 99.0}, "steepest_slope_as_a_field_there_and_back_MV_per_cm": {"r²SCAN+rVV10": [30.6, 21.8], "PBEsol": [26.3, 19.7], "LDA": [26.8, 19.4]}, "reversed_state's_energy_meV_per_formula_unit": {"r²SCAN+rVV10": 0.1, "PBEsol": -3.0, "LDA": -2.3}, "r²SCAN+rVV10": {"anions'_mean_travel_against_the_cations_A": 1.126, "effective_charge_of_an_anion_over_that_travel_e": -3.07, "images": {"charge_switched_uC_per_cm2": [0.0, 1.1, 3.3, 7.4, 14.5, 30.1, 58.4, 95.9, 126.4, 152.5, 169.5, 180.1, 186.3, 190.2, 192.4, 194.2], "energy_meV_per_formula_unit": [0.0, 2.4, 11.5, 28.5, 68.7, 122.4, 171.6, 196.2, 176.6, 129.3, 82.6, 48.4, 24.5, 9.5, 2.1, 0.1], "largest_force_left_eV_per_A": 0.07}}, "top": {"r²SCAN+rVV10": {"a_A": 3.719, "c_A": 4.737, "c_over_a": 1.274, "mean_u": 0.4966, "least_and_most_buckling_of_a_column_A": [-0.08, 0.14], "volume_per_cation_site_A3": 28.37, "by_element": {"Ga": {"coordination": 3.6, "bond_A": 1.983, "bader_charge_e": 1.58}, "Sr": {"coordination": 4.6, "bond_A": 2.492, "bader_charge_e": 1.44}, "Zr": {"coordination": 4.4, "bond_A": 2.131, "bader_charge_e": 2.3}, "N": {"coordination": 3.1, "bond_A": 2.045, "bader_charge_e": -1.72}}}, "gap_eV": {"r²SCAN+rVV10": 1.49, "HSE06": 2.2}}}}, "lowest_free_path_found": {"search": "PET-MAD relaxed 10 paths, towards 1 reversed state. The one that was kept, by its r²SCAN+rVV10 top, began as the route by the layered hexagonal structure, taken by single columns. It has 18 high summits in PET-MAD, of which r²SCAN+rVV10 refined 1.", "barrier_meV_per_formula_unit": {"r²SCAN+rVV10": 26.8, "r²SCAN": 23.2, "PBEsol": 24.6, "LDA": 26.9, "HSE06": 19.9, "r²SCAN+rVV10 in VASP": 26.9}, "PET-MAD": {"deepest_well_on_the_way_under_both_polar_states_meV_per_formula_unit": 6}, "r²SCAN+rVV10": {"barrier_eV_per_cell": 1.29, "barrier_over_the_lowest_uniform_one": 0.14, "columns_at_the_top": {"under a fifth of the way": 14, "on their way": 3, "over four fifths of the way": 7}}, "top": {"r²SCAN+rVV10": {"a_A": 3.507, "c_A": 5.434, "c_over_a": 1.55, "mean_u": 0.4666, "least_and_most_buckling_of_a_column_A": [-0.78, 0.89], "volume_per_cation_site_A3": 28.93, "by_element": {"Ga": {"coordination": 3.8, "bond_A": 1.965, "bader_charge_e": 1.6}, "Sr": {"coordination": 4.3, "bond_A": 2.51, "bader_charge_e": 1.46}, "Zr": {"coordination": 4.0, "bond_A": 2.088, "bader_charge_e": 2.26}, "N": {"coordination": 3.0, "bond_A": 2.009, "bader_charge_e": -1.73}}}, "gap_eV": {"r²SCAN+rVV10": 1.51, "HSE06": 2.22}}}, "changes": {"from": "GaN, stress-free", "the barrier to uniform reversal by the layered hexagonal structure, in meV per formula unit": {"r²SCAN+rVV10": -293.6, "PBEsol": -294.6, "LDA": -310.5, "HSE06": -293.5, "methods_agree_on_the_sign": "yes among these, but there is no value in r²SCAN"}, "the barrier on the lowest free path found, in meV per formula unit": {"r²SCAN+rVV10": -99.4, "r²SCAN": -96.8, "PBEsol": -93.9, "LDA": -99.7, "HSE06": -96.5, "methods_agree_on_the_sign": "yes"}, "the polarisation that reverses by the layered hexagonal structure, in μC/cm²": {"r²SCAN+rVV10": -37.1, "PBEsol": -35.8, "LDA": -37.6, "methods_agree_on_the_sign": "yes among these, but there is no value in r²SCAN"}}, "r²SCAN+rVV10_structure_at_the_top_by_the_layered_hexagonal_structure": {"cell_A": [[11.157, 0.0, 0.0], [0.0, 12.883, 0.0], [0.0, 0.0, 9.473]], "fractional_positions": {"Ga": "0.0171 0.9904 0.9721; 0.1536 0.2317 0.9764; 0.9926 0.9656 0.4621; 0.1085 0.2512 0.4685; 0.9769 0.1700 0.7032; 0.1271 0.3968 0.7052; 0.9961 0.6561 0.2385; 0.9769 0.4930 0.4749; 0.9963 0.6498 0.7068; 0.3537 0.2110 0.2509; 0.5036 0.4326 0.2296; 0.5290 0.2855 0.4975; 0.5352 0.9492 0.2301; 0.5245 0.9180 0.7318; 0.7907 0.2697 0.9711; 0.6901 0.9687 0.4638; 0.8167 0.2645 0.4767; 0.6700 0.1722 0.7208; 0.8236 0.4170 0.7182; 0.6651 0.5083 0.9588; 0.8453 0.9016 0.2244; 0.6716 0.5097 0.4930; 0.8375 0.7344 0.4779; 0.6931 0.6756 0.7321", "Sr": "0.9724 0.1504 0.2172; 0.1381 0.3969 0.2192; 0.1884 0.9203 0.2332; 0.1781 0.9265 0.7245; 0.3486 0.0265 0.9906; 0.3683 0.0301 0.4701; 0.3280 0.1944 0.7124; 0.5078 0.4415 0.7286; 0.3032 0.4647 0.9795; 0.3429 0.6429 0.7111; 0.6810 0.0042 0.9770; 0.8621 0.7462 0.9709", "Zr": "0.9781 0.4842 0.9543; 0.1674 0.7354 0.9709; 0.1552 0.7362 0.4793; 0.5049 0.2729 0.9725; 0.5058 0.7441 0.9932; 0.3341 0.6465 0.2369; 0.3173 0.4159 0.4798; 0.5167 0.7494 0.4635; 0.6387 0.1719 0.2437; 0.8098 0.4178 0.2274; 0.6829 0.6559 0.2241; 0.8464 0.9227 0.7114", "N": "0.9878 0.9700 0.2579; 0.1813 0.2091 0.2664; 0.9532 0.1870 0.4775; 0.1202 0.4117 0.4679; 0.9827 0.0175 0.6645; 0.1216 0.2491 0.6752; 0.0327 0.1340 0.9430; 0.1041 0.3743 0.9549; 0.9567 0.5117 0.2110; 0.1588 0.7136 0.2332; 0.9843 0.6459 0.4722; 0.1493 0.8895 0.4730; 0.9808 0.4914 0.7175; 0.1486 0.7237 0.7183; 0.0319 0.6342 0.9721; 0.1504 0.8946 0.9752; 0.4489 0.0792 0.2331; 0.5062 0.2847 0.2217; 0.3610 0.2571 0.4729; 0.5200 0.4381 0.4697; 0.3892 0.9985 0.7321; 0.5367 0.2609 0.7396; 0.3244 0.2315 0.9848; 0.5208 0.4330 0.9867; 0.3382 0.4873 0.2413; 0.5114 0.7153 0.2308; 0.3406 0.6922 0.4630; 0.5347 0.9030 0.4247; 0.2900 0.4541 0.6874; 0.5437 0.7632 0.7227; 0.3389 0.6700 0.0009; 0.5090 0.8955 0.0349; 0.7057 0.9997 0.2525; 0.7977 0.2620 0.1912; 0.6646 0.1988 0.4661; 0.8185 0.4197 0.4739; 0.6776 0.0093 0.6889; 0.8237 0.2559 0.7541; 0.6557 0.1820 0.9862; 0.8053 0.4217 0.9719; 0.6569 0.5006 0.2325; 0.8477 0.7469 0.2379; 0.6807 0.6614 0.4622; 0.8333 0.8847 0.4890; 0.6985 0.5249 0.7210; 0.8495 0.7383 0.7089; 0.6670 0.6568 0.9876; 0.8684 0.9281 0.9445"}}, "notes_on_the_results": {"doubts": ["In r²SCAN, the reversed state of the route by the layered hexagonal structure had 1 of its 24 columns turn back. It ended with a mean buckling of 0.55 Å the reversed way, 2 columns flat, and its atoms 0.31 Å rms sideways from their sites."]}, "run_times": ["one route's r²SCAN+rVV10 relaxations and elastic bands in our DFT code, with starts and steps from PET-MAD (96 atoms): 2,098 s on 8 vCPUs (AMD EPYC).", "a search for paths with PET-MAD, and its r²SCAN+rVV10 saddles in our DFT code, 2 runs (96 atoms): 2,871 to 5,938 s each on 16 vCPUs (AMD EPYC).", "r²SCAN+rVV10 single points in our DFT code, with a search for lower electronic states and Bader charges (96 atoms): 1,226 s on 8 vCPUs (AMD EPYC 9755).", "the phases, bands and saddle relaxed again in r²SCAN, in our DFT code, with steps from PET-MAD (96 atoms): 186 s on 8 vCPUs (AMD EPYC).", "r²SCAN single points in our DFT code, with a search for lower electronic states (96 atoms): 128 s on 8 vCPUs (AMD EPYC).", "the phases, bands and saddle relaxed again in PBEsol, in our DFT code, with steps from PET-MAD (96 atoms): 1,183 s on 8 vCPUs (Intel Xeon).", "PBEsol single points in our DFT code, with a search for lower electronic states (96 atoms): 117 s on 8 vCPUs (Intel Xeon).", "the phases, bands and saddle relaxed again in LDA, in our DFT code, with steps from PET-MAD (96 atoms): 540 s on 8 vCPUs (AMD EPYC).", "LDA single points in our DFT code, with a search for lower electronic states (96 atoms): 44 s on 8 vCPUs (AMD EPYC).", "HSE06 single points in our DFT code, with a search for lower electronic states (96 atoms): 29 s on one H100.", "r²SCAN+rVV10 single points in our DFT code, with a search for lower electronic states and Berry phases (96 atoms): 1,756 s on 8 vCPUs (Intel Xeon).", "PBEsol single points in our DFT code, with a search for lower electronic states and Berry phases (96 atoms): 273 s on 8 vCPUs (AMD EPYC 9755).", "LDA single points in our DFT code, with a search for lower electronic states and Berry phases (96 atoms): 159 s on 8 vCPUs (AMD EPYC)."]}